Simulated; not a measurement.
{"series": "Exchange of hydroxide, oxide or water for L, with a charge of 0, to give Mo(VI) with 2 × L, at a net charge of −2", "what_changes": "the ligand L", "about": "These values are gathered from the members' own records, and the series may have further members that aren't given here. A pair of members is compared in the methods that have both. The methods disagree on it if two put it in opposite orders, each by more than any stated margin, and it's otherwise too close to tell if one is within that margin. Signs are counted likewise. A percentage is null where the mean size is within the margin. Agreement between methods doesn't show that they're right.", "quantities": [{"quantity": "log₁₀ K of exchange, with 12 outer waters", "methods_and_checks": ["Single points in def2-TZVPD and SMD water, with any CCSD(T) in a local approximation (DLPNO) and near its basis limit, on B3LYP-D4's structures and vibrations of the lowest forms that a learned potential proposed, at 25 °C. Any CCSD(T) has ωB97M-V's outer waters. All methods share their arrangements, which scatter by about 6 kJ/mol a solute, so small differences between members may be chance. We found too few measured constants of this sort to check it. As a rough guide, this is the check of our binding constants. Against 553 binding constants that were measured, or follow from measured constants, ωB97M-V's values with 12 outer waters were 2.5 powers of ten off on average (50% of their mean size), with a mean error of +1.8.", {"for": ["acetate, as C₂H₄O₂", "glycinate, as C₂H₅NO₂", "peroxide, as H₂O₂", "phosphate, as H₃PO₄"], "about": "The local approximation can err more for a metal's oxo ions than for other species. On seven such reactions it was within 0.04 eV of canonical CCSD(T) for four, and off by 1.0, 2.2 and 2.3 powers of ten for the rest, the last being for HMnO₄'s pKa with no outer waters, which it puts at −2.0 against the canonical −4.3 (about 50% off)."}], "members": [{"member": "acetate, as C₂H₄O₂", "note": "[MoO₃(C₂H₃O₂)(OH)]²⁻ + C₂H₄O₂ ⇌ [MoO₃(C₂H₃O₂)₂(H₂O)]²⁻. Its record lists a doubt.", "ωB97M-V": 2.7, "PBE0-D3(BJ)": 0.7, "r²SCAN-D4": 2.7, "CCSD(T)": 4.4}, {"member": "catecholate, as C₆H₆O₂", "note": "[MoO₃(C₆H₄O₂)]²⁻ + C₆H₆O₂ ⇌ [MoO₂(C₆H₄O₂)₂]²⁻ + H₂O.", "ωB97M-V": 5.5, "PBE0-D3(BJ)": 5.6, "r²SCAN-D4": 7.9}, {"member": "fluoride, as HF", "note": "[MoO₃F(OH)(H₂O)]²⁻ + HF ⇌ [MoO₃F₂(H₂O)]²⁻ + H₂O.", "ωB97M-V": 7.5, "PBE0-D3(BJ)": 6.3, "r²SCAN-D4": 6.3}, {"member": "glycinate, as C₂H₅NO₂", "note": "[MoO₃(C₂H₄NO₂)(OH)]²⁻ + C₂H₅NO₂ ⇌ [MoO₃(C₂H₄NO₂)₂]²⁻ + H₂O.", "PBE0-D3(BJ)": 3.6, "r²SCAN-D4": 4.7}, {"member": "malonate, as C₃H₄O₄", "note": "[MoO₃(C₃H₂O₄)(H₂O)]²⁻ + C₃H₄O₄ ⇌ [MoO₂(C₃H₂O₄)(C₃H₃O₄)(OH)]²⁻ + H₂O.", "ωB97M-V": -2.2, "PBE0-D3(BJ)": -2.2, "r²SCAN-D4": -3.6}, {"member": "oxalate, as C₂H₂O₄", "note": "[MoO₃(C₂O₄)(H₂O)]²⁻ + C₂H₂O₄ ⇌ [MoO₂(C₂O₄)₂]²⁻ + 2 H₂O.", "ωB97M-V": 3.7, "PBE0-D3(BJ)": 2.7, "r²SCAN-D4": 0.6}, {"member": "peroxide, as H₂O₂", "note": "[MoO₃(O₂)]²⁻ + H₂O₂ ⇌ [MoO₂(O₂)₂]²⁻ + H₂O.", "ωB97M-V": 5.4, "PBE0-D3(BJ)": 5.5, "r²SCAN-D4": 5.8, "CCSD(T)": 6.3}, {"member": "phosphate, as H₃PO₄", "note": "[MoO₃(HPO₄)]²⁻ + H₃PO₄ + H₂O ⇌ [MoO₂(HPO₄)(H₂PO₄)(OH)(H₂O)]²⁻.", "ωB97M-V": 2.0, "PBE0-D3(BJ)": -3.2, "r²SCAN-D4": -1.9, "CCSD(T)": 1.8}, {"member": "silicate, as H₄SiO₄", "note": "[MoO₃(H₂SiO₄)]²⁻ + H₄SiO₄ + H₂O ⇌ [MoO₃(H₃SiO₄)₂(H₂O)]²⁻.", "ωB97M-V": -1.2, "PBE0-D3(BJ)": -3.5, "r²SCAN-D4": -1.2}]}, {"quantity": "log₁₀ K of exchange, with no outer waters", "methods_and_checks": ["Single points in def2-TZVPD and SMD water, with any CCSD(T) in a local approximation (DLPNO) and near its basis limit, on B3LYP-D4's structures and vibrations of the lowest forms that a learned potential proposed, at 25 °C. Each species' form was chosen by ωB97M-V, allowing for outer waters, and so needn't be its lowest without them, or in another method. We found too few measured constants of this sort to check it. As a rough guide, this is the check of our binding constants. Against 553 binding constants that were measured, or follow from measured constants, ωB97M-V's values with no outer waters were 9.3 powers of ten off on average (185% of their mean size), with a mean error of +9.3.", {"for": ["acetate, as C₂H₄O₂", "fluoride, as HF", "glycinate, as C₂H₅NO₂", "oxalate, as C₂H₂O₄", "peroxide, as H₂O₂", "phosphate, as H₃PO₄"], "about": "The local approximation can err more for a metal's oxo ions than for other species. On seven such reactions it was within 0.04 eV of canonical CCSD(T) for four, and off by 1.0, 2.2 and 2.3 powers of ten for the rest, the last being for HMnO₄'s pKa with no outer waters, which it puts at −2.0 against the canonical −4.3 (about 50% off)."}], "members": [{"member": "acetate, as C₂H₄O₂", "note": "[MoO₃(C₂H₃O₂)(OH)]²⁻ + C₂H₄O₂ ⇌ [MoO₃(C₂H₃O₂)₂(H₂O)]²⁻. Its record lists a doubt.", "ωB97M-V": 1.0, "PBE0-D3(BJ)": 1.0, "r²SCAN-D4": 2.6, "LC-ωPBE-D3(BJ)": 0.8, "CCSD(T)": 2.7}, {"member": "catecholate, as C₆H₆O₂", "note": "[MoO₃(C₆H₄O₂)]²⁻ + C₆H₆O₂ ⇌ [MoO₂(C₆H₄O₂)₂]²⁻ + H₂O.", "ωB97M-V": 3.2, "PBE0-D3(BJ)": 3.1, "r²SCAN-D4": 5.2, "LC-ωPBE-D3(BJ)": 2.8}, {"member": "fluoride, as HF", "note": "[MoO₃F(OH)]²⁻ + HF ⇌ [MoO₃F₂(H₂O)]²⁻.", "ωB97M-V": 5.0, "PBE0-D3(BJ)": 3.8, "r²SCAN-D4": 5.7, "LC-ωPBE-D3(BJ)": 4.7, "CCSD(T)": 4.2}, {"member": "glycinate, as C₂H₅NO₂", "note": "[MoO₃(C₂H₄NO₂)(OH)]²⁻ + C₂H₅NO₂ ⇌ [MoO₃(C₂H₄NO₂)₂]²⁻ + H₂O.", "ωB97M-V": 4.6, "PBE0-D3(BJ)": 3.1, "r²SCAN-D4": 3.0, "LC-ωPBE-D3(BJ)": 4.6}, {"member": "malonate, as C₃H₄O₄", "note": "[MoO₃(C₃H₂O₄)(H₂O)]²⁻ + C₃H₄O₄ ⇌ [MoO₂(C₃H₂O₄)(C₃H₃O₄)(OH)]²⁻ + H₂O.", "ωB97M-V": 5.1, "r²SCAN-D4": 6.3, "LC-ωPBE-D3(BJ)": 6.1}, {"member": "oxalate, as C₂H₂O₄", "note": "[MoO₃(C₂O₄)]²⁻ + C₂H₂O₄ ⇌ [MoO₂(C₂O₄)₂]²⁻ + H₂O.", "ωB97M-V": 9.6, "PBE0-D3(BJ)": 8.5, "r²SCAN-D4": 9.3, "LC-ωPBE-D3(BJ)": 9.9, "CCSD(T)": 9.7}, {"member": "peroxide, as H₂O₂", "note": "[MoO₃(O₂)]²⁻ + H₂O₂ ⇌ [MoO₂(O₂)₂]²⁻ + H₂O.", "ωB97M-V": 4.5, "PBE0-D3(BJ)": 4.3, "r²SCAN-D4": 5.7, "LC-ωPBE-D3(BJ)": 4.2, "CCSD(T)": 5.3}, {"member": "phosphate, as H₃PO₄", "note": "[MoO₃(HPO₄)]²⁻ + H₃PO₄ + H₂O ⇌ [MoO₂(HPO₄)(H₂PO₄)(OH)(H₂O)]²⁻.", "ωB97M-V": 3.8, "PBE0-D3(BJ)": 3.3, "r²SCAN-D4": 5.4, "LC-ωPBE-D3(BJ)": 4.0, "CCSD(T)": 3.6}, {"member": "silicate, as H₄SiO₄", "note": "[MoO₃(H₂SiO₄)]²⁻ + H₄SiO₄ + H₂O ⇌ [MoO₃(H₃SiO₄)₂(H₂O)]²⁻.", "ωB97M-V": -2.4, "PBE0-D3(BJ)": -3.0, "r²SCAN-D4": -0.2, "LC-ωPBE-D3(BJ)": -2.9}]}, {"quantity": "the product's shortest bond from the centre to that ligand, in Å", "methods_and_checks": ["B3LYP-D4 in C-PCM water, with no outer waters. Each species' form was chosen by ωB97M-V, allowing for outer waters, and so needn't be its lowest without them, or in another method."], "members": [{"member": "acetate, as C₂H₄O₂", "note": "In [MoO₃(C₂H₃O₂)₂(H₂O)]²⁻.", "B3LYP-D4": 2.245}, {"member": "catecholate, as C₆H₆O₂", "note": "In [MoO₂(C₆H₄O₂)₂]²⁻.", "B3LYP-D4": 2.003}, {"member": "fluoride, as HF", "note": "In [MoO₃F₂(H₂O)]²⁻.", "B3LYP-D4": 2.066}, {"member": "glycinate, as C₂H₅NO₂", "note": "In [MoO₃(C₂H₄NO₂)₂]²⁻.", "B3LYP-D4": 2.211}, {"member": "malonate, as C₃H₄O₄", "note": "In [MoO₂(C₃H₂O₄)(C₃H₃O₄)(OH)]²⁻.", "B3LYP-D4": 2.053}, {"member": "oxalate, as C₂H₂O₄", "note": "In [MoO₂(C₂O₄)₂]²⁻.", "B3LYP-D4": 2.024}, {"member": "peroxide, as H₂O₂", "note": "In [MoO₂(O₂)₂]²⁻.", "B3LYP-D4": 1.945}, {"member": "phosphate, as H₃PO₄", "note": "In [MoO₂(HPO₄)(H₂PO₄)(OH)(H₂O)]²⁻.", "B3LYP-D4": 1.953}, {"member": "silicate, as H₄SiO₄", "note": "In [MoO₃(H₃SiO₄)₂(H₂O)]²⁻.", "B3LYP-D4": 2.096}]}]}